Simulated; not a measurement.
{"formula": "MnGaB", "space_group": "Cmmm", "property": "magnetic ground state among collinear orders", "method": {"name": "r²SCAN", "program": "dft", "known_error": "On metals of V to Ni other than oxides and halides in our tests, it told rightly whether a magnet has a net moment or is an antiferromagnet in 82 of 96, made strong magnets' net moments 14% too large on average, and gave moments to 13 of 22 that have no magnetic order. Its competing phases and elements may have used one too. Put on one zero, their energies agreed within 0.13 meV per atom in nine of ten, but about one magnetic run in fifty ended in another state."}, "notes": ["The moments are spins alone, and a site's is that within a sphere whose radius is about 0.4 of its atom's shortest bond.", "r²SCAN can give a metal moments that are too large, or that the real one lacks, and can choose the wrong order."], "caution": "Some of these results are doubtful; see the notes after them.", "structure": {"cell": {"a": 2.922, "b": 16.397, "c": 2.922}, "sites": [["Mn", "4i", 0, 0.1788, 0], ["Ga", "4j", 0, 0.4239, 0.5], ["B", "4j", 0, 0.2781, 0.5]], "relaxed_in": "r²SCAN", "starting_structure": "a calculated one from the Alexandria database"}, "values": {"magnetic_order": "antiferromagnetic", "kind_of_order_is_decided_in_this_method": true, "net_moment_μB_per_formula_unit": 0.0, "site_moments_μB": {"Mn": [2.45, -2.45], "B": [0.08, -0.08]}, "list_of_orders": [{"order": "parallel spins", "energy_meV_per_magnetic_atom": 0}, {"order": "the ground state's order (spins opposed in none of the Mn–Mn pairs at 2.74 Å, none at 2.95 Å and all at 5.71 Å)", "energy_meV_per_magnetic_atom": 1.9}, {"order": "spins opposed in none of the Mn–Mn pairs at 2.74 Å, 1/4 at 2.95 Å and none at 5.71 Å", "energy_meV_per_magnetic_atom": 13.0}, {"order": "spins opposed in all of the Mn–Mn pairs at 2.74 Å, none at 2.95 Å and none at 5.71 Å", "energy_meV_per_magnetic_atom": 18.1}]}, "ground_state": {"method": "r²SCAN", "program": "dft", "energy_above_hull_meV_per_atom": 86}, "notes_on_the_results": {"notes": ["By their coarse meshes of k-points, the list's energies can be several meV off.", "Spins are parallel out to 5.84 Å, and opposed in all of the Mn–Mn pairs at 5.86 Å and in none at 6.46 Å. The spins form (010) layers 2.3 to 5.9 Å apart, two up and two down.", "This is the lowest state found from 19 collinear starts. The list's distances and energies, per Mn, are from rougher runs with fewer k-points, on the structure relaxed from parallel spins. With the two compared states relaxed and with the full k-points, this state lies 8.3 meV per Mn below parallel spins. The list leaves out further states, from +34 up.", "This order ends lower than in the list, after a relaxation that strains the crystal by up to 2.1%."]}}